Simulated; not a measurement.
{"formula": "Hf2Cu2Sn", "space_group": "P4/mbm", "property": "relaxed structure and formation energy", "method": {"name": "r²SCAN", "program": "dft", "known_error": "On alloys and other crystals with few anions or none in our tests, it missed measured formation enthalpies by 0.05 eV per atom and volumes by 1.5% on average. Its competing phases and elements may have used any of our builds. Put on one zero, their energies agreed within 0.13 meV per atom in nine of ten, but about one magnetic run in fifty ended in another state."}, "notes": ["A learned potential took the relaxation's first steps, and DFT finished it. No distortion of lower symmetry was looked for, except any that an order of spins or orbitals brings, so the crystal may be unstable against one.", "The values with spin–orbit coupling rest on a further run, with no atom moved. All the others leave it out.", "The hull is built from a list of measured and predicted phases of these elements, in the same method. Most of those were relaxed by a learned potential and then loosely by DFT, which in a few left the potential's cell as it was.", "In our tests the cohesive energies of 22 transition metals missed by 0.4 eV per atom on average, and a compound carries its elements' errors in proportion.", "The states at the Fermi level are averaged over about 0.1 eV.", "The formation energy is relative to hcp Hf, fcc Cu and grey Sn.", "Our list of phases has no other structure of this formula, so none was compared.", "r²SCAN puts grey tin, the reference for Sn, about 0.1 eV per atom too far below white tin, the metal (against the real difference in Mehl et al., arXiv:2010.07168). So a metal's formation energy can be about 0.1 eV too high for each Sn atom, as our fit to measured intermetallics also finds, with a wide scatter. That changes its energy above the hull only where elemental Sn is a competing phase."], "structure": {"cell": {"a": 6.652, "c": 3.969}, "sites": [["Hf", "4g", 0.165, 0.665, 0], ["Cu", "4h", 0.3734, 0.8734, 0.5], ["Sn", "2b", 0, 0, 0.5]], "relaxed_in": "r²SCAN", "before_relaxation": {"source": "a calculated one from the Alexandria database", "space_group": "P4/mbm", "cell": {"a": 6.72, "c": 3.965}, "sites": [["Hf", "4g", 0.1656, 0.6656, 0], ["Cu", "4h", 0.3734, 0.8734, 0.5], ["Sn", "2b", 0, 0, 0.5]]}}, "values": {"formation_energy_eV_per_atom": -0.315, "energy_above_hull_meV_per_atom": 0, "cohesive_energy_eV_per_atom": 5.07, "band_gap_eV": 0.0, "states_at_fermi_level_per_eV_per_atom": 0.3, "unenhanced_sommerfeld_coefficient_mJ_per_K2_per_mol_of_atoms": 0.71, "density_g_per_cm3": 11.4, "volume_Å3_per_atom": 17.56, "magnetic_order": "none", "formation_energy_with_spin_orbit_eV_per_atom": -0.314, "band_gap_with_spin_orbit_eV": 0.0, "states_at_fermi_level_with_spin_orbit_per_eV_per_atom": 0.3, "dimensions_of_bonding": 3, "is_polar": false, "nearest_neighbours_Å": {"Cu–Cu": 2.38, "Cu–Sn": 2.62, "Hf–Cu": 2.79}, "neighbours": {"Hf": "6 Cu at 2.79 Å, 5 Hf (1 at 3.11 and 4 at 3.51 Å) and 4 Sn at 3.18 Å", "Cu": "1 Cu at 2.38 Å, 2 Sn at 2.62 Å and 6 Hf at 2.79 Å", "Sn": "4 Cu at 2.62 Å and 8 Hf at 3.18 Å [cuboctahedron]"}, "shortest_distances_of_other_pairs_Å": {"Sn–Sn": 3.97}, "lowest_mixture_of_other_formulas": [{"formula": "Hf2Cu7", "space_group": "C2/m", "share_of_atoms": 0.467, "formation_energy_eV_per_atom": -0.168, "structure_is_by_analogy": true}, {"formula": "Hf10CuSn7", "space_group": "P-31m", "share_of_atoms": 0.4, "formation_energy_eV_per_atom": -0.442, "structure_is_from": "the Materials Project"}, {"formula": "Hf5CuSn3", "space_group": "P6_3/mcm", "share_of_atoms": 0.133, "formation_energy_eV_per_atom": -0.419, "structure_is_from": "the Materials Project"}], "energy_above_that_mixture_meV_per_atom": -4}, "notes_on_the_results": {"notes": ["The relaxed crystal is itself among the listed phases, one from Alexandria.", "No lower state came from starting with parallel spins."]}, "run_times": {"relaxation_and_ground_state": ["The learned potential PET-MAD, first guess at the structure, which DFT may not use (10 atoms): 15 s on 4 vCPUs (AMD EPYC).", "r²SCAN single point, 5 runs (10 atoms): from 10 s (180 k-points, light settings) to 25 s (504 k-points) on 4 vCPUs (AMD EPYC), summing to 82 s.", "r²SCAN relaxation (10 atoms, 216 k-points, 6 steps): 27 s on 4 vCPUs (AMD EPYC).", "r²SCAN single point with band energies (10 atoms, 250 k-points, bands at 138 k-points): 11 s on 16 vCPUs (AMD EPYC).", "r²SCAN single point with density of states (10 atoms, 108 k-points, 864-point k-mesh for the density of states): 25 s on 4 vCPUs (AMD EPYC).", "r²SCAN+SOC single point with density of states (10 atoms, 108 k-points, 864-point k-mesh for the density of states): 26 s on 16 vCPUs (AMD EPYC).", "Together these used 20 vCPU-minutes."]}}